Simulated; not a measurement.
{"material": "amorphous SiO₂/largely crystalline HfO₂ with an oxide layer of 50% La and 50% U", "family": "dipole layers between amorphous silica and largely crystalline hafnia", "design": {"dopant": "U", "codopant": "La", "share": 50}, "added_cations_1e14_per_cm2": {"La": 3.63, "U": 3.63}, "method": "Learned potentials made this structure. NEP89 quenched the two films, and PET-MAD relaxed them, and then, with every mass set to 25 u, melted the middle of the stack at 5000 K, held it at 3200 K for 4.5 ps, cooled it to 1400 K in 9 ps and then to 100 K, and relaxed it. r²SCAN at 500 eV (PAW, Γ point, dipole correction) then relaxed it for up to 12 steps, towards 0.12 eV/Å. Atoms tagged 0 stayed where the potentials put them, and those tagged 2 moved as one body. The undoped stacks' and crystalline oxides' values were calculated beforehand in the DFT code, with the same PAW files. A threshold shift is the vacuum step of a blank, which is the same stack with a layer of HfO₂, less this stack's.", "check_against_measurements": "This method missed its check: for six elements, differences between mean shifts were 0.32 V off, where 0.25 was allowed and predicting no change gives 0.44. That supports a large change's direction, and not its size. The other quantities are unchecked. No measured shift was compared for U.", "limits": "There is no silicon channel, gate metal or fixed charge, and the layer was put at the interface by hand. The potentials have no explicit long-range electrostatics. PET-MAD's energies favour large dipoles more than r²SCAN's do, so it probably exaggerates differences between layers. The slab's free faces can set its gap. The melt's height is fixed by an assumed volume for each oxide, which the added thickness mostly repeats.", "note": "This is one small glass. Its step scatters from glass to glass by 0.6 to 1.2 V, depending on the layer, so only the mean of many is a prediction. A state's shares are as the DFT code divides it among the atoms, and another division would give other shares.", "zero_of_the_shifts": "The blank only adds HfO₂ to HfO₂, which should shift nothing, yet its vacuum step lies 0.26 ± 0.05 V from that of the stack with no layer, for an unknown cause. So the zero of these shifts is unsure by about that much, and those from the blank were mostly more negative than the measured ones.", "threshold_shift_of_all_cells_V": {"mean": -0.339, "standard_error": 0.064, "cells": 125, "mean_from_the_stack_with_no_layer": -0.081}, "r2SCAN": {"vacuum_step_hafnia_less_silica_eV": -1.319, "slab_gap_eV": 1.442, "highest_filled_state_shares": {"O": 0.92, "Si": 0.02, "Hf": 0.01, "La": 0.03, "U": 0.03}, "lowest_empty_state_shares": {"O": 0.13, "Si": 0.0, "Hf": 0.01, "La": 0.0, "U": 0.86}, "threshold_shift_V": -0.522, "largest_force_left_eV_per_angstrom": 0.111, "dopants": {"La": {"effective_coordination_number": 4.96, "oxygen_bond_angstrom": 2.4, "share_of_its_oxygens_on_Si": 0.5, "share_of_its_oxygens_on_Hf": 0.55}, "U": {"effective_coordination_number": 5.32, "oxygen_bond_angstrom": 2.079, "share_of_its_oxygens_on_Si": 0.1, "share_of_its_oxygens_on_Hf": 0.71}}, "Si_O_Si_bridges": 42, "oxygens_on_one_Si": 12, "O_O_bonds": 0}, "structure_from_the_learned_potentials": {"cell_angstrom": [10.5, 10.5, 30.0], "elements": "O Si O Si O O Si Si O Si O Si O O O O Si O O O O Si Si O O O Si O O O O O Si O O O O Si O O O O Si O O Si Si Si O O O Si O O Si O O O O O O Si Si O O O O O Si Si Si Si O Hf O O Hf O O O Hf Hf O O O Hf O Hf O Hf O O Hf O O O O Hf O O O O O Hf Hf O O Hf Hf O O Hf Hf O Hf O O Hf O O O O O O O O Hf O Hf O Hf O O O O O O Hf O O O Hf Hf Hf O O La U O La O U O O O U U O O O La O O O O O O O O La", "tags": "00111000011111000101011110011001010101110110101111110011011000000000001111222222211212111121222212111111212122222222212111122221112212121111211111111111111111111111111111", "positions_angstrom": [[10.264, 2.8, 5.344], [2.263, 7.018, 6.888], [2.797, 4.576, 12.93], [9.397, 5.734, 14.516], [2.766, 6.378, 10.846], [3.798, 2.827, 8.133], [10.419, 5.594, 7.383], [8.931, 3.667, 5.852], [3.517, 6.931, 5.885], [3.45, 5.087, 11.568], [4.206, 1.059, 9.964], [3.419, 2.478, 9.694], [0.388, 5.495, 15.055], [6.204, 9.974, 10.759], [2.628, 7.058, 8.468], [5.298, 7.05, 7.709], [6.586, 6.3, 8.301], [7.331, 6.566, 11.979], [7.691, 7.498, 8.366], [9.401, 6.936, 10.517], [1.378, 5.684, 6.705], [2.114, 9.846, 15.086], [4.852, 0.709, 14.889], [9.608, 2.402, 9.924], [0.283, 0.323, 10.9], [4.754, 1.205, 6.192], [3.985, 2.627, 6.528], [3.998, 8.831, 9.887], [9.08, 4.6, 11.571], [5.816, 10.239, 8.162], [1.142, 0.468, 5.974], [4.504, 3.362, 17.401], [9.658, 3.0, 8.414], [3.408, 0.15, 14.469], [2.437, 2.69, 5.98], [8.279, 2.094, 12.744], [10.167, 6.987, 8.16], [8.914, 6.197, 11.813], [3.81, 3.826, 10.55], [9.596, 6.658, 13.178], [7.506, 3.908, 5.066], [1.851, 2.258, 10.051], [5.038, 10.139, 9.702], [3.308, 9.922, 7.284], [9.206, 0.052, 19.497], [5.055, 7.336, 6.122], [0.463, 9.64, 9.833], [9.101, 7.665, 9.129], [6.355, 5.631, 9.758], [6.668, 4.015, 11.981], [9.407, 9.198, 9.521], [8.153, 3.667, 12.553], [1.452, 8.335, 6.38], [1.031, 9.946, 8.38], [2.78, 7.724, 9.936], [0.452, 2.475, 12.359], [5.306, 8.948, 5.898], [1.748, 8.375, 14.484], [4.859, 5.799, 11.996], [5.923, 6.235, 5.256], [10.247, 4.506, 8.566], [1.723, 9.815, 6.959], [6.281, 4.722, 5.827], [6.855, 5.044, 7.317], [4.933, 3.802, 5.899], [8.547, 2.899, 7.235], [9.44, 5.187, 6.162], [0.447, 2.175, 7.829], [0.943, 2.064, 6.259], [4.836, 10.209, 6.856], [0.461, 1.97, 10.862], [6.28, 5.488, 11.379], [4.134, 5.334, 21.281], [8.896, 1.196, 17.651], [0.662, 6.405, 24.871], [0.657, 8.847, 24.932], [9.412, 2.459, 24.509], [2.408, 6.454, 22.912], [4.158, 6.404, 24.869], [2.409, 1.207, 22.928], [2.408, 7.7, 24.501], [6.324, 2.985, 16.6], [0.681, 2.621, 20.684], [9.408, 9.179, 23.119], [7.838, 1.578, 15.945], [5.911, 2.459, 24.51], [4.124, 0.097, 21.369], [5.916, 1.098, 20.804], [5.879, 10.147, 19.385], [4.065, 3.824, 19.249], [5.906, 6.458, 22.911], [6.449, 7.342, 18.689], [0.661, 5.042, 23.394], [2.409, 3.925, 23.112], [7.66, 8.847, 24.934], [0.66, 3.604, 24.928], [6.094, 8.086, 16.088], [9.409, 7.703, 24.502], [7.717, 5.255, 21.182], [5.836, 4.824, 19.46], [0.72, 5.503, 21.257], [2.383, 2.454, 18.904], [0.192, 10.481, 17.593], [9.399, 6.568, 20.74], [4.159, 10.294, 23.41], [1.22, 4.811, 17.294], [9.412, 6.455, 22.915], [7.627, 9.135, 19.504], [7.66, 10.295, 23.412], [5.911, 3.93, 23.115], [7.66, 1.162, 24.887], [2.41, 2.457, 24.51], [0.659, 10.294, 23.411], [9.413, 3.925, 23.11], [7.663, 5.041, 23.391], [0.663, 1.16, 24.887], [4.157, 8.845, 24.93], [9.434, 1.45, 20.915], [4.16, 1.159, 24.886], [4.337, 2.425, 20.591], [7.526, 4.454, 17.442], [7.932, 9.817, 17.488], [8.4, 6.448, 15.559], [5.91, 9.183, 23.122], [7.663, 3.604, 24.925], [5.91, 1.211, 22.928], [5.908, 7.701, 24.501], [6.897, 2.173, 18.421], [7.716, 3.919, 19.465], [0.797, 7.971, 20.778], [4.159, 5.041, 23.393], [2.408, 9.18, 23.119], [7.599, 7.725, 20.989], [9.41, 1.206, 22.929], [2.524, 9.294, 16.6], [7.658, 6.407, 24.865], [5.749, 4.925, 15.66], [2.449, 1.199, 20.716], [2.481, 5.032, 19.367], [9.291, 2.565, 19.155], [4.159, 3.602, 24.926], [7.131, 9.769, 15.631], [6.804, 6.282, 16.654], [5.95, 6.499, 20.645], [0.014, 7.881, 16.789], [1.426, 8.494, 10.427], [4.392, 9.009, 17.972], [0.687, 3.661, 18.695], [6.021, 0.046, 13.984], [7.77, 10.362, 12.26], [8.638, 4.296, 14.046], [2.45, 6.652, 20.68], [8.515, 9.726, 14.261], [7.616, 10.432, 21.315], [4.196, 7.658, 20.308], [0.611, 9.227, 18.979], [1.524, 7.088, 16.2], [0.929, 0.397, 14.94], [2.053, 7.586, 18.599], [5.291, 0.23, 16.404], [10.108, 2.036, 14.477], [9.478, 5.101, 19.314], [3.233, 6.389, 15.952], [2.404, 10.218, 19.309], [7.549, 2.485, 20.974], [5.004, 2.335, 14.918], [9.396, 7.958, 19.179], [10.342, 2.533, 16.962], [0.662, 0.145, 21.253], [3.583, 4.223, 14.975]]}, "structure_after_r2SCAN": {"cell_angstrom": [10.5, 10.5, 30.0], "elements": "O Si O Si O O Si Si O Si O Si O O O O Si O O O O Si Si O O O Si O O O O O Si O O O O Si O O O O Si O O Si Si Si O O O Si O O Si O O O O O O Si Si O O O O O Si Si Si Si O Hf O O Hf O O O Hf Hf O O O Hf O Hf O Hf O O Hf O O O O Hf O O O O O Hf Hf O O Hf Hf O O Hf Hf O Hf O O Hf O O O O O O O O Hf O Hf O Hf O O O O O O Hf O O O Hf Hf Hf O O La U O La O U O O O U U O O O La O O O O O O O O La", "tags": "00111000011111000101011110011001010101110110101111110011011000000000001111222222211212111121222212111111212122222222212111122221112212121111211111111111111111111111111111", "positions_angstrom": [[10.264, 2.8, 5.344], [2.263, 7.018, 6.888], [2.774, 4.516, 12.787], [9.764, 5.511, 14.416], [3.021, 6.44, 10.837], [3.798, 2.827, 8.133], [10.419, 5.594, 7.383], [8.931, 3.667, 5.852], [3.517, 6.931, 5.885], [3.515, 5.056, 11.498], [4.253, 1.068, 9.974], [3.456, 2.462, 9.676], [0.771, 5.334, 14.92], [6.268, 9.982, 10.723], [2.628, 7.058, 8.468], [5.298, 7.05, 7.709], [6.586, 6.3, 8.301], [7.438, 6.419, 12.095], [7.691, 7.498, 8.366], [9.358, 6.95, 10.526], [1.378, 5.684, 6.705], [2.517, 9.564, 14.952], [5.226, 0.456, 14.715], [9.628, 2.36, 9.906], [0.32, 0.299, 10.89], [4.754, 1.205, 6.192], [3.985, 2.627, 6.528], [4.033, 8.87, 9.859], [9.197, 4.524, 11.45], [5.816, 10.239, 8.162], [1.142, 0.468, 5.974], [4.903, 3.144, 17.198], [9.658, 3.0, 8.414], [3.813, -0.176, 14.292], [2.437, 2.69, 5.98], [8.434, 1.934, 12.602], [10.167, 6.987, 8.16], [9.019, 6.096, 11.8], [3.889, 3.822, 10.478], [9.845, 6.483, 13.104], [7.506, 3.908, 5.066], [1.889, 2.238, 10.016], [5.081, 10.158, 9.697], [3.308, 9.922, 7.284], [9.542, -0.205, 19.351], [5.055, 7.336, 6.122], [0.5, 9.604, 9.831], [9.1, 7.658, 9.125], [6.384, 5.657, 9.805], [6.858, 3.889, 11.986], [9.426, 9.186, 9.548], [8.393, 3.518, 12.474], [1.452, 8.335, 6.38], [1.031, 9.946, 8.38], [2.851, 7.751, 9.912], [0.517, 2.454, 12.308], [5.306, 8.948, 5.898], [2.143, 8.073, 14.38], [4.975, 5.534, 12.131], [5.923, 6.235, 5.256], [10.247, 4.506, 8.566], [1.723, 9.815, 6.959], [6.281, 4.722, 5.827], [6.855, 5.044, 7.317], [4.933, 3.802, 5.899], [8.547, 2.899, 7.235], [9.44, 5.187, 6.162], [0.447, 2.175, 7.829], [0.943, 2.064, 6.259], [4.836, 10.209, 6.856], [0.504, 1.95, 10.818], [6.404, 5.362, 11.422], [4.444, 5.064, 21.138], [9.195, 0.982, 17.559], [1.018, 6.109, 24.735], [1.013, 8.551, 24.796], [9.767, 2.163, 24.374], [2.764, 6.158, 22.776], [4.513, 6.108, 24.733], [2.765, 0.91, 22.792], [2.764, 7.404, 24.365], [6.699, 2.772, 16.417], [1.054, 2.302, 20.572], [9.764, 8.883, 22.983], [8.185, 1.338, 15.811], [6.267, 2.163, 24.374], [4.477, -0.186, 21.235], [6.262, 0.803, 20.684], [6.259, 9.89, 19.232], [4.409, 3.523, 19.028], [6.261, 6.162, 22.776], [6.799, 7.084, 18.545], [1.017, 4.745, 23.258], [2.765, 3.628, 22.977], [8.015, 8.551, 24.798], [1.015, 3.307, 24.793], [6.528, 7.864, 15.92], [9.764, 7.406, 24.367], [8.044, 4.978, 21.076], [6.157, 4.553, 19.355], [1.102, 5.185, 21.086], [2.722, 2.207, 18.751], [0.624, 10.297, 17.552], [9.744, 6.306, 20.625], [4.515, 9.997, 23.274], [1.244, 4.742, 17.316], [9.768, 6.158, 22.779], [7.995, 8.86, 19.366], [8.016, 9.999, 23.277], [6.266, 3.633, 22.979], [8.016, 0.865, 24.751], [2.765, 2.16, 24.374], [1.015, 9.997, 23.275], [9.769, 3.629, 22.975], [8.018, 4.745, 23.256], [1.018, 0.864, 24.751], [4.513, 8.549, 24.795], [9.779, 1.162, 20.792], [4.516, 0.863, 24.75], [4.708, 2.126, 20.386], [7.851, 4.226, 17.359], [8.326, 9.58, 17.328], [8.848, 6.231, 15.526], [6.266, 8.887, 22.987], [8.018, 3.308, 24.789], [6.266, 0.914, 22.792], [6.264, 7.405, 24.365], [7.302, 1.913, 18.239], [8.034, 3.664, 19.361], [1.173, 7.658, 20.668], [4.515, 4.744, 23.258], [2.764, 8.883, 22.984], [7.942, 7.443, 20.85], [9.766, 0.91, 22.793], [2.937, 9.012, 16.462], [8.013, 6.11, 24.729], [6.286, 4.699, 15.424], [2.819, 0.929, 20.56], [2.858, 4.767, 19.144], [9.64, 2.329, 19.076], [4.514, 3.306, 24.79], [7.549, 9.58, 15.456], [7.216, 6.067, 16.534], [6.29, 6.226, 20.521], [0.437, 7.754, 16.721], [1.465, 8.461, 10.424], [4.813, 8.745, 17.8], [0.985, 3.414, 18.602], [6.395, -0.221, 13.815], [8.028, 10.222, 12.024], [8.98, 4.091, 13.952], [2.806, 6.36, 20.53], [8.968, 9.78, 14.096], [7.98, 10.13, 21.179], [4.553, 7.394, 20.214], [0.991, 8.983, 18.858], [1.885, 6.815, 16.111], [1.352, 0.132, 14.848], [2.435, 7.323, 18.503], [5.694, -0.001, 16.228], [10.308, 1.585, 14.345], [9.775, 4.844, 19.238], [3.568, 5.98, 15.909], [2.792, 9.955, 19.161], [7.882, 2.185, 20.833], [5.38, 2.084, 14.715], [9.766, 7.706, 19.085], [10.68, 2.293, 16.882], [1.018, -0.186, 21.072], [4.234, 4.169, 14.453]]}, "run_times": ["melt and quench of 2 cells with the learned potential PET-MAD, 64 runs (170 atoms): 2,102 to 7,234 s each on 4 vCPUs (AMD EPYC, Intel Xeon).", "r²SCAN relaxation, 128 runs (170 atoms): 391 to 4,549 s each on 16 vCPUs (AMD EPYC, Intel Xeon).", "HSE06 single point, 4 runs (170 atoms): 601 to 2,364 s each on 16 vCPUs (AMD EPYC, Intel Xeon)."]}